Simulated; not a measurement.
{"formula": "TaV5Mo2", "space_group": "I4/mmm", "property": "magnetic ground state among collinear orders", "method": {"name": "r²SCAN", "program": "dft", "known_error": "On metals of V to Ni other than oxides and halides in our tests, it told rightly whether a magnet has a net moment or is an antiferromagnet in 82 of 96, made strong magnets' net moments 14% too large on average, and gave moments to 13 of 22 that have no magnetic order. Its competing phases and elements may have used any of our builds. Put on one zero, their energies agreed within 0.13 meV per atom in nine of ten, but about one magnetic run in fifty ended in another state."}, "notes": ["The moments are spins alone, and a site's is that within a sphere whose radius is about 0.4 of its atom's shortest bond.", "A label such as V1 counts that element's sites, in the structure's order.", "The values with spin–orbit coupling rest on a further run, with no atom moved and the spins started along c. All the others leave it out.", "Moments that are too large can reverse the polarisation's sign, as they do in iron.", "In our tests r²SCAN made most magnetic metals' net moments too large, a few by over half. A weak moment can be several times too large, and even a large one may not be real."], "caution": "Some of these results are doubtful; see the notes after them.", "structure": {"cell": {"a": 6.149, "c": 6.137}, "sites": [["Ta", "2a", 0, 0, 0], ["V", "2b", 0, 0, 0.5], ["V", "8f", 0.25, 0.25, 0.25], ["Mo", "4c", 0, 0.5, 0]], "relaxed_in": "r²SCAN", "starting_structure": "a calculated one from the Alexandria database"}, "values": {"magnetic_order": "ferromagnetic", "kind_of_order_is_decided_in_this_method": false, "net_moment_μB_per_formula_unit": 2.27, "magnetisation_T": 0.23, "site_moments_μB": {"V1": 1.09, "V2": 0.25, "Mo": -0.07}, "spin_polarisation_at_fermi_level_percent": -27, "with_spin_orbit": {"sizes_of_spin_moments_μB": {"V": {"from": 0.21, "to": 1.0}}, "net_spin_moment_μB_per_formula_unit": 2.0}, "without_it_on_the_same_k_points": {"sizes_of_spin_moments_μB": {"V": {"from": 0.21, "to": 1.02}}, "net_spin_moment_μB_per_formula_unit": 2.04}, "list_of_orders": [{"order": "spins opposed in half of the V1–V1 pairs at 5.32 Å", "energy_meV_per_magnetic_atom": -1.8}, {"order": "parallel spins", "energy_meV_per_magnetic_atom": 0}, {"order": "spins opposed in all of the V1–V1 pairs at 5.32 Å (0.7 μB on V)", "energy_meV_per_magnetic_atom": 40}, {"order": "no moments", "energy_meV_per_magnetic_atom": 45}]}, "ground_state": {"method": "r²SCAN", "program": "dft", "energy_above_hull_meV_per_atom": 87}, "notes_on_the_results": {"notes": ["By their coarse meshes of k-points, the list's energies can be several meV off.", "The polarisation is averaged over about 0.1 eV, and is negative since it favours the minority spin.", "The magnetic order is undecided, since the lowest states are too close to rank with confidence. One of them has opposed spins and no net moment, and the values are for another.", "This is the lowest state found from 11 collinear starts. The list's distances and energies, per magnetic atom, are from rougher runs with fewer k-points, on the structure relaxed from parallel spins. With the two compared states relaxed and with the full k-points, the best other state lies 1.0 meV per magnetic atom higher. The atoms that count as magnetic here are 1/5 of the V."]}}